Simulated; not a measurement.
{"fragment": "O", "formula": "O", "covered_by": "CH2CHCH2*, 3 in the cell, or 3.0 a nm²", "face": "Rh(111)", "about": "Part of a network of reactions for the thermal atomic layer deposition of Rh on itself. The slab was cut from the crystal at rev-vdW-DF2's lattice (a = 3.811 Å), and is 6.6 Å thick, with its lowest 50% of atoms held. In rev-vdW-DF2's tests of this slab with Cl, CO and an adatom, a finer k-mesh than the energies' moved an energy of adsorption by up to 0.01 eV (0.6%), a wider cell (where the site was the same) by 0.04 eV (2.1%), and more held layers by 0.06 eV (3.0%), where the percentages are of those energies' mean size. The clean slab has no moment in rev-vdW-DF2, but r²SCAN+rVV10 has a magnetic state that is 3 meV an atom lower, which isn't used.", "method": "Plane-wave PAW DFT in our DFT code. rev-vdW-DF2 made the structures and vibrations, from starts that learned potentials proposed, and r²SCAN+rVV10, optB88-vdW and RPBE are single points on those structures. optB88-vdW is close kin to rev-vdW-DF2, so their agreement shows little. RPBE has no dispersion, so it binds large fragments too weakly, to the slab and to each other. A star marks what is adsorbed. Energies are electronic, with no zero-point energy unless they say so. PET-MAD ran with D3 dispersion. The slab is Rh64, with its lowest 32 atoms held, in a cell of 1.01 nm² by 22.5 Å, with a dipole correction. Its k-mesh is 2×2 shifted for structures and 3×3 shifted for energies, which are extrapolated from a Gaussian smearing of 0.2 eV. Each energy had a search for lower electronic states. rev-vdW-DF2's also tested for a magnet, and the other methods have spin only where it found one. In a bond or a structure the slab's atoms are marked (s) and the layer's (l), and z is from the slab's highest atom under the layer alone. Atoms count as bonded within 1.22 times the sum of their covalent radii plus 0.1 Å, and hollows of different stacking aren't told apart. Wavenumbers are with the slab held still, so by the reduced mass the stretch of a bond to one of its atoms is too low, by up to about half where that atom is much the lighter. The layer is held still too, so the stretch of a heavy atom's bond to one of its light atoms can be several times too low. The layer's copies are spectators, and whatever the equation names is added to them. Every structure has that same count, which stay whole on the slab but are arranged anew, and its energy is taken against the layer alone, as its own search arranged it, which needn't be the lowest way. What is added can squeeze the spectators into the rest of a small cell, which can cost more than on a wide face at this coverage. Only a metal atom that is added, bare or in a complex, may bond to spectators, and not if one of its ligands is their like. Any other bond to one counts as another species, and so as another step. Whether such a layer would form, or last at a process's temperature, isn't tested here.", "the_layer_alone_in_rev-vdW-DF2": {"copies_by_their_bonds": {"C to 1 Rh (×3)": 3}}, "known_errors": ["Against 9 binding energies of H, O and small molecules on Ru, Rh and Ir, derived from measurements, the mean absolute error was 0.33 eV (29% of the mean size) in rev-vdW-DF2, 0.49 (43%) in r²SCAN+rVV10, 0.33 (29%) in optB88-vdW and 0.29 (25%) in RPBE. In rev-vdW-DF2, all of them were too strong. RPBE's error is mostly that of NH₃ and two alkanes, which it binds too weakly or not at all. In rev-vdW-DF2, 7 differences between them of over 0.2 eV (0.61 on average) were 25% off, and 100% had the right sign. So rev-vdW-DF2 missed our pass mark (0.2 eV and 25%, with differences under 50% off and 85% right in sign). Trends between faces are barely tested. No measured case had a halogen, a precursor or a large ligand, or was on Mo or a compound.", "That check is of clean faces. Among spectators only two values were checked, water's binding among O on Ru and CO's barrier to burning among O on Rh (with 0.44 of a layer, against the measured 0.5), and the mean absolute error was 0.18 eV (20% of the mean size) in rev-vdW-DF2, 0.33 (37%) in r²SCAN+rVV10, 0.18 (21%) in optB88-vdW and 0.27 (30%) in RPBE. These are too few for a pass.", "A lower arrangement may exist. A fragment that is no step's reactant has seldom had such a start.", "Of 161 random states and tops on covered faces, a search twice as long from another seed found one lower by over 0.1 eV for 29 (18%), by 1.12 eV at most, and only a higher one for 25. It found one for 1 of the 2 that had none.", "In 14 random cases with no spin in the narrower cells, VASP's r²SCAN+rVV10 gave the saddles' heights over their two ends within 0.008 eV of this program's on average (1.0% of their mean size), and 0.04 eV at worst."], "search": "The learned potential PET-MAD relaxed 72 starts, and then 32 changes to the lowest. Some were set aside, as a spectator broke up (13 starts). Another learned potential relaxed the lowest again. DFT relaxed 5 of the proposed structures.", "reaction": "H2O(g) → O* + H2(g)", "its_energy_eV": {"covered": {"rev-vdW-DF2": 0.21, "r²SCAN+rVV10": 0.17, "optB88-vdW": 0.17, "RPBE": 0.77, "range": "0.60 eV, 182% of their mean size (0.04 eV without RPBE)", "signs": "agree"}, "clean": {"rev-vdW-DF2": 0.21, "r²SCAN+rVV10": 0.17, "optB88-vdW": 0.16, "RPBE": 0.61}}, "rise_from_the_clean_face_eV": {"rev-vdW-DF2": 0.0, "r²SCAN+rVV10": 0.0, "optB88-vdW": 0.01, "RPBE": 0.16, "range": "0.16 eV, of values near zero (0.01 eV without RPBE)", "signs": "too near zero to tell"}, "in_rev-vdW-DF2": {"bonded": "O to 3 Rh", "bonded_on_the_clean_face": "O to 3 Rh", "bonds_to_the_slab_Å": {"O1–Rh(s)": [2.0, 2.01, 2.01]}, "bader_charge_e": -0.79, "work_function_eV": {"the_layer_alone": 4.13, "with_it": 4.23}, "wavenumbers_cm-1": "337 343 458", "to_the_nearest_spectators_Å": ["O1–H(l) 2.35", "O1–H(l) 2.43", "O1–H(l) 2.48"], "structure_Å": "O1 0.00 0.00 1.09; Rh(s) -1.36 -0.75 -0.17; Rh(s) 1.35 -0.79 -0.16; Rh(s) 0.03 1.57 -0.17; H(l) 1.65 1.06 2.40; H(l) -0.24 -2.09 2.32; H(l) -1.74 1.27 2.31"}, "run_times": ["a search for a fragment's layers with the learned potential PET-MAD (136 atoms): 3,012 s on 16 vCPUs (AMD EPYC).", "anneals by molecular dynamics, and relaxations with a learned potential, and not DFT (88 atoms): 107 s on one shared H100.", "relaxations with a learned potential, and not DFT, 2 runs (88 to 89 atoms): 1 to 3 s each on one shared H100.", "rev-vdW-DF2 relaxation of a slab in our DFT code, 10 runs (88 to 89 atoms): 83 to 226 s each on 16 vCPUs (AMD EPYC, Intel Xeon).", "rev-vdW-DF2 single point on a slab in our DFT code, with a search for lower electronic states, 4 runs (88 to 89 atoms): 24 to 873 s each on 16 vCPUs (AMD EPYC, Intel Xeon).", "a search for a fragment's poses with the learned potential PET-MAD (65 atoms): 32 s on 16 vCPUs (AMD EPYC).", "a search for a fragment's poses among spectators with the learned potential PET-MAD (89 atoms): 306 s on 16 vCPUs (Intel Xeon).", "r²SCAN+rVV10 single point on a slab in our DFT code, with a search for lower electronic states, 2 runs (88 to 89 atoms): 127 to 141 s each on 16 vCPUs (AMD EPYC).", "optB88-vdW single point on a slab in our DFT code, with a search for lower electronic states, 2 runs (88 to 89 atoms): 74 to 129 s each on 16 vCPUs (AMD EPYC, Intel Xeon).", "RPBE single point on a slab in our DFT code, with a search for lower electronic states, 2 runs (88 to 89 atoms): 41 to 58 s each on 16 vCPUs (AMD EPYC, Intel Xeon).", "rev-vdW-DF2 force constants of an adsorbate by finite differences in our DFT code (89 atoms): 364 s on 16 vCPUs (Intel Xeon)."]}